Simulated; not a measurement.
{"formula": "TcCl3", "space_group": "R-3m", "property": "relaxed structure and formation energy", "method": {"name": "r²SCAN+rVV10", "program": "dft", "known_error": "On layered crystals in our tests, it missed measured formation enthalpies by 0.08 eV per atom and volumes by 1.9% on average. Its competing phases and elements may have used any of our builds. Put on one zero, their energies agreed within 0.13 meV per atom in nine of ten, but about one magnetic run in fifty ended in another state."}, "notes": ["The hull is built from a list of measured and predicted phases of these elements, in the same method. Most of those were relaxed by a learned potential and then loosely by DFT, which in a few left the potential's cell as it was.", "In our tests the cohesive energies of 22 transition metals missed by 0.4 eV per atom on average, and a compound carries its elements' errors in proportion.", "The density takes Tc's mass number as 98.", "A label such as Cl1 counts that element's sites, in the structure's order.", "The formation energy is relative to hcp Tc and Cl₂ molecules.", "Technetium has no stable isotope, so this crystal is radioactive.", "Without a U, the gap in r²SCAN+rVV10 of a compound with moments on an open d shell can be several times too narrow.", "r²SCAN+rVV10 can choose the wrong magnetic order, or give one to a crystal that really has none."], "structure": {"cell": {"a": 10.191, "c": 19.999}, "sites": [["Tc", "18h", 0.0797, 0.9203, 0.2731], ["Cl", "18h", 0.1051, 0.8949, 0.1632], ["Cl", "18h", 0.1056, 0.8944, 0.3898], ["Cl", "18h", 0.1556, 0.8444, 0.7239]], "relaxed_in": "r²SCAN+rVV10", "before_relaxation": {"source": "a measured one from the Crystallography Open Database", "space_group": "R-3m", "cell": {"a": 10.104, "c": 20.12}, "sites": [["Tc", "18h", 0.0806, 0.9194, 0.2736], ["Cl", "18h", 0.104, 0.896, 0.1643], ["Cl", "18h", 0.105, 0.895, 0.3897], ["Cl", "18h", 0.1565, 0.8435, 0.7237]]}}, "values": {"formation_energy_eV_per_atom": -0.983, "energy_above_hull_meV_per_atom": 0, "cohesive_energy_eV_per_atom": 3.63, "band_gap_eV": 0.97, "gap_is_direct": false, "least_direct_gap_eV": 1.0, "density_g_per_cm3": 3.39, "volume_Å3_per_atom": 24.98, "magnetic_order": "antiferromagnetic", "kind_of_order_is_decided_in_this_method": true, "net_moment_μB_per_formula_unit": 0.0, "dimensions_of_bonding": 2, "is_polar": false, "nearest_neighbours_Å": {"Tc–Cl": 2.24}, "neighbours": {"Tc": "5 Cl (1 at 2.24, 3 at 2.38 and 1 at 2.61 Å) and 2 Tc at 2.44 Å", "Cl1": "1 Tc at 2.24 Å", "Cl2": "2 Tc at 2.38 and 2.61 Å (103° apart)", "Cl3": "2 Tc at 2.38 Å (62° apart)"}, "lowest_mixture_of_other_formulas": [{"formula": "TcCl4", "space_group": "Pbca", "share_of_atoms": 0.938, "formation_energy_eV_per_atom": -1.039, "structure_is_from": "the Materials Project"}, {"formula": "Tc", "share_of_atoms": 0.062}], "energy_above_that_mixture_meV_per_atom": -9}, "measured": ["Measured at 140 K: a = 10.104 Å and c = 20.120 Å (Poineau et al., Journal of the American Chemical Society, 2010; COD 4103494). The relaxed volume is 1.1% larger. In the measured cell, the relaxed fractional coordinates put every atom within 0.03 Å of its measured place.", "Measured: volume 24.70 Å³/atom (140 K, diffraction)."], "notes_on_the_results": {"notes": ["DFT reaches this structure both by itself and after a learned potential has taken the relaxation's first steps. No distortion of lower symmetry was looked for, except any that an order of spins or orbitals brings, so the crystal may be unstable against one.", "Through its 5 Cl, Tc shares an edge with 1 Tc, and corners with 2 Tc (Tc–Cl–Tc 62°).", "The strongest bonds, judged by their lengths, form layers, and the shortest contact between those is Cl–Cl at 3.46 Å.", "Another structure of this formula, a measured one (COD 4329156) in space group C2/m, lies 19 meV per atom above the crystal.", "In its magnetic order, a distortion strains the crystal by up to 0.4% and shifts atoms by up to 0.04 Å, which is averaged out in the structure that is given. Before that averaging, 2/3 of Tc has 5 Cl at 2.24 to 2.63 Å and 1/3 has 5 Cl at 2.24 to 2.58 Å.", "The band gap is indirect, from a point near k = (0.26, 0.26, 0.43) to the zone-boundary point k = (0, 0, 1.5). The least direct gap lies at the zone-boundary point k = (0, 0.5, 1). Here k is in the reciprocal axes of the conventional cell."]}, "run_times": {"relaxation_and_ground_state": ["r²SCAN+rVV10 single point, 27 runs: from 7 s (24 atoms, 50 k-points, light settings) to 43 s (24 atoms, 50 k-points, spin-polarised, light settings) on 16 vCPUs (AMD EPYC), summing to 8.7 min.", "r²SCAN+rVV10 relaxation, 14 runs (24 atoms): from 10 s (3×3×3 k-mesh, 6 steps) to 2.0 min (50 k-points, spin-polarised, 10 steps) on 16 vCPUs (AMD EPYC), summing to 10 min.", "r²SCAN+rVV10 single point, 3 runs (24 atoms, 50 k-points, spin-polarised, light settings): 96 s to 1.9 min each on 16 vCPUs (AMD EPYC), summing to 5.3 min.", "r²SCAN+rVV10 single point with band energies, 2 runs (24 atoms, 75 k-points, spin-polarised): 1.7 min (bands at 68 k-points) and 2.0 min (bands at 93 k-points) on 16 vCPUs (AMD EPYC).", "Together these used 7.5 vCPU-hours."]}}